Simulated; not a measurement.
{"material": "amorphous Sn₅₁Al₃₀Ga₁₉ oxide", "nominal_atomic_percent": {"Al": 10.89, "Ga": 6.9, "O": 63.7, "Sn": 18.51}, "how_its_cells_were_made": "The learned potential PET-MAD-S 1.6 cooled 6 melts of about 101 atoms (starting temperature 3300 to 3800 K) at 74 to 84 K/ps, with its pressure corrected to DFT's, to 45% of their starting temperature, and then to 300 K in a few ps. VASP, in r²SCAN+rVV10 without spin, then relaxed each glass's atoms and volume at 0 K. Springs kept the hot anions from pairing. So fast a quench leaves more disorder than a real glass has, and the composition may really crystallise or unmix.", "cell": "Number 3 of 6. One cell's values scatter about the glass's.", "atoms_in_the_cell": {"Al": 11, "Ga": 7, "O": 65, "Sn": 19}, "structure": {"method": "A learned potential's quench, last relaxed in r²SCAN+rVV10 by our DFT code.", "cubic_cell_side_angstrom": 10.629, "positions_angstrom": {"Al": [[5.22, 3.64, 4.08], [10.38, 4.44, 2.25], [7.37, 10.16, 3.03], [9.74, 5.21, 5.27], [2.97, 4.1, 2.09], [2.81, 9.33, 6.73], [9.56, 8.03, 9.04], [8.85, 1.85, 10.57], [3.79, 6.69, 3.3], [9.99, 9.54, 1.13], [10.2, 0.07, 8.84]], "Ga": [[6.98, 9.05, 0.21], [1.47, 7.12, 5.03], [6.39, 6.29, 2.32], [3.07, 1.81, 4.31], [4.36, 7.45, 0.35], [2.17, 10.09, 10.33], [9.4, 7.46, 3.03]], "O": [[5.63, 2.38, 2.66], [1.22, 9.66, 5.76], [0.38, 9.78, 10.15], [7.55, 4.82, 1.72], [1.28, 3.55, 2.04], [3.41, 10.38, 5.3], [3.89, 3.19, 0.82], [8.76, 9.04, 10.31], [4.86, 1.94, 5.13], [2.54, 7.53, 6.69], [10.55, 7.81, 1.53], [8.44, 6.69, 8.85], [3.5, 0.56, 2.83], [10.38, 7.99, 4.56], [7.26, 2.22, 0.49], [5.08, 5.21, 3.1], [8.08, 8.7, 6.28], [4.89, 1.11, 7.58], [3.28, 5.16, 7.74], [6.01, 6.51, 7.09], [5.47, 8.48, 9.91], [10.16, 5.44, 0.79], [9.87, 3.42, 5.39], [2.62, 8.13, 0.16], [3.07, 2.75, 8.81], [4.96, 5.84, 10.34], [4.9, 4.32, 5.79], [10.1, 5.6, 3.56], [2.76, 9.85, 8.46], [0.87, 10.16, 2.12], [9.54, 2.94, 2.6], [9.51, 0.68, 1.09], [2.45, 8.05, 3.63], [4.81, 9.17, 6.98], [10.02, 9.26, 7.85], [7.81, 4.25, 9.4], [8.78, 9.22, 2.56], [8.26, 5.79, 5.99], [7.63, 6.97, 3.59], [4.97, 7.28, 4.78], [6.36, 10.28, 1.55], [4.88, 7.53, 2.1], [7.9, 1.13, 3.57], [8.83, 1.19, 8.95], [3.46, 3.41, 3.6], [5.53, 3.54, 8.43], [9.74, 0.88, 5.88], [7.3, 7.22, 0.89], [0.54, 3.82, 7.89], [1.24, 1.31, 3.95], [7.12, 3.58, 4.26], [0.43, 5.97, 6.21], [6.39, 9.53, 4.35], [3.95, 0.07, 10.61], [7.14, 0.78, 6.42], [1.69, 1.35, 0.31], [6.49, 0.18, 9.41], [1.95, 4.96, 9.97], [2.65, 5.86, 1.89], [7.72, 3.17, 7.06], [2.4, 2.47, 6.02], [0.74, 1.24, 8.19], [0.46, 7.03, 9.22], [10.18, 2.97, 10.59], [2.8, 5.84, 4.66]], "Sn": [[4.13, 6.16, 6.21], [0.49, 1.61, 1.98], [9.84, 9.45, 5.87], [4.11, 2.9, 7.0], [5.41, 0.02, 5.68], [7.37, 5.13, 7.68], [6.88, 7.49, 5.37], [8.28, 5.67, 0.03], [4.8, 1.14, 1.4], [1.26, 6.64, 0.55], [0.5, 2.26, 6.45], [8.15, 2.17, 5.3], [4.76, 10.03, 8.82], [2.04, 9.96, 3.73], [1.2, 2.78, 9.58], [7.53, 2.88, 2.35], [4.06, 4.27, 9.75], [1.34, 5.69, 7.99], [6.91, 1.75, 8.26]]}}, "density": {"method": "The volume that VASP's r²SCAN+rVV10 gave after the learned potential's quench.", "known_error": "It was 4% from the measured density (root mean square) in 45 oxide glasses and dense films.", "g_per_cm3": 5.64}, "thermal_conductivity": {"method": "Calculated by the harmonic theory of Allen and Feldman, in r²SCAN+rVV10 without spin, by our plane-wave PAW DFT code. That relaxed the cell's atoms again at its volume, to 0.003 eV/Å, and found its force constants by perturbation theory, at 500 eV and Γ. They were interpolated to 4×4×4 wavevectors, with the long-ranged forces of the Born charges. A mode's diffusivity sums its couplings to the others by the heat flux, and we gave that sum's delta function a Gaussian's standard deviation of 1.2 meV, which is four spacings of the lower half of the modes. The modes have Bose–Einstein statistics, and the structure is frozen at every temperature. Anharmonicity, the long free paths of sound waves, any electrons' heat and a film's interfaces are left out.", "known_error": "It usually reads low, and it failed its check on films. For about 55 bulk oxide glasses at room temperature, it gave a median 0.8 of the measured value, and 0.65 to 1.1 for eight in ten. About a quarter of those were measured as diffusivities, which we multiplied by our own heat capacities. For 19 oxide and nitride films the median was 0.8 too, but that range was 0.5 to 1.6, and it predicted the changes between one laboratory's films no better than assuming none. In–Zn and In–Ga–Zn oxides read 0.45 to 0.75, and no oxide of Hf or Zr could be checked. Other temperatures are nearly unchecked, and the cold values can be much lower still, as Si₃N₄'s was at 100 K.", "at_300_k_w_per_m_k": 0.862, "along_x_y_and_z_at_300_k_w_per_m_k": [0.88, 0.827, 0.88], "by_temperature_w_per_m_k": {"100 K": 0.422, "150 K": 0.587, "200 K": 0.709, "250 K": 0.798, "300 K": 0.862, "400 K": 0.944, "500 K": 0.99, "600 K": 1.02}}, "dielectric_response": {"method": "Perturbation theory in r²SCAN+rVV10 by our DFT code, on a shifted 2×2×2 mesh, with the ions' part from the harmonic modes at Γ. One soft mode can dominate that part in a cell.", "known_error": "These weren't themselves checked against measurements. In 356 oxide cells both constants were a median 2% above those of a method in VASP, whose static constant erred by about 25% against measured oxides. That one was 1.6 to 1.8 times too high for five of nine films with much La or Zr, and only 0.4 to 0.6 of the four highest measured constants, those of Nb₂O₅, SrTa₂O₆, LaLuO₃ and a bismuth borate.", "electronic_dielectric_constant": 3.82, "static_dielectric_constant": 15.7, "mean_born_charges_e": {"Al": 2.97, "Ga": 3.13, "O": -2.01, "Sn": 4.0}}, "run_times": ["r²SCAN+rVV10 relaxation, perturbation theory with a field and Allen–Feldman sums in our DFT code (102 atoms): 505 s on 16 vCPUs (AMD EPYC)."]}